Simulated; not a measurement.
{"material": "WC on AlN(0001)", "family": "contacts to nitride semiconductors", "design": {"semiconductor": "AlN", "face": "(0001)", "contact": "WC"}, "name": "WC on AlN(0001)", "semiconductor": "AlN", "semiconductor_face": "(0001)", "contact": "WC", "contact_structure": "WC type", "contact_space_group": "P-6m2", "spin": "none, so any magnetic order is left out", "terminating_element": null, "segregated_element": null, "method": "Periodic cells of alternating semiconductor and contact, each with two interfaces and its own orientation of the contact, which takes the strain. The learned potential PET-MAD chose each cell's endings and arrangement. Our DFT code then relaxed all but the semiconductor's middle in r²SCAN (PAW, 480 eV). A barrier joins r²SCAN's Fermi level to the bulk's HSE06 band edges through the electrostatic potential in that middle, with spin–orbit coupling in the valence edge. It is the named face's, and the interface energy is the mean of that face's and the opposite one's. The interface energy is against the bulk semiconductor and the strained contact, whose strain energy is the learned potential's, at the chemical potentials given, which are in the middle of any range that is left free, and against the pure element for any added atoms. That with no reservoir has each cell at the potentials that favour it least, of those that the two crystals allow. A relaxation has settled once its forces are under 0.12 eV/Å and the next step promises under 0.03 eV, or once they are under 0.35 eV/Å and two steps have gained under 0.03 eV.", "check_against_measurements": {"summary": "This method failed its comparison with measurements on such contacts. Against published electron barriers of 13 contacts on GaN and AlN, it was 1.16 eV off (root mean square), though studies of n-type and p-type layers differ by more than that among themselves. Within one study, the difference between two contacts was 1.00 eV off, which is worse than the 0.42 eV of predicting none. AlGaN₂, BN, most compounds and interface energies are unchecked. That comparison came before the search was made to favour stoichiometric faces, and a rerun of most of its cases was still worse than predicting none. The calculated gaps of GaN and AlN are 3.15 and 5.61 eV, against a measured 3.43 (Liu et al., MRS Proceedings) and 6.02 (Physical Review B 82, 075208, 2010). So these values are this method's, and aren't known to be a real contact's.", "properties": {}}, "notes": ["on this polar face the barrier is rough, as the potential's slope in the semiconductor's middle is followed in a straight line to the face", "every interface is clean and at 0 K; the search lets the outer 3 to 4 Å of each crystal mix, which for a reactive metal can take up most or all of the contact, as that may be only 11 Å thick", "the search is short and can miss the lowest arrangement, and the barriers have no image lowering or band bending", "the k-mesh is shifted to leave out the zone's centre, so states at a band's very edge aren't sampled; a negative barrier means that the Fermi level lies in the band, and its size is rough", "VASP supplied the band edges' small steps from the k-mesh to the true extrema, and the spin–orbit shift", "in choosing the cells, any more or less N than a stoichiometric face has was priced at whichever end of the semiconductor's range of chemical potentials favours it least", "the search could add or remove outer atoms, so the element that meets the contact needn't be the one that usually ends this face"], "electron_barrier_eV": 2.61, "hole_barrier_eV": 2.99, "hse06_band_gap_eV": 5.61, "interface_energy_J_per_m2": 3.8, "interface_energy_with_no_reservoir_J_per_m2": 3.8, "values_are": "means over the cells", "cells_without_a_result": 0, "barrier_standard_error_eV": 0.19, "barrier_standard_error_is": "from the 0.27 eV by which such a contact's cells usually scatter", "chemical_potentials_against_the_elements_eV": {"Al": -1.63, "N": -1.63, "W": -0.23, "C": -0.23}, "cells": [{"contact_face": "(10-11)", "contact_strains_percent": [2.0, -1.2], "area_angstrom2": 66.8, "formula": "C42Al72N72W42", "electron_barrier_eV": 2.57, "hole_barrier_eV": 3.04, "interface_energy_J_per_m2": 3.92, "rough_electron_barrier_at_the_opposite_face_eV": 2.67, "k_mesh": [4, 4, 1], "largest_force_eV_per_angstrom": 0.085, "relaxation_settled": true, "thickest_mixed_layer_angstrom": 0.0, "contact_atoms": 84, "contact_atoms_over_3.6_angstrom_from_the_semiconductors": 60, "structure_from_the_learned_potential": {"lattice_angstrom": [[-1.553, 8.069, 0.0], [-7.765, -2.69, 0.0], [-1.915, 3.55, 36.078]], "species": ["C", "C", "C", "C", "C", "C", "W", "W", "W", "W", "W", "W", "C", "C", "C", "C", "C", "C", "W", "W", "W", "W", "W", "W", "N", "N", "N", "N", "N", "N", "N", "N", "Al", "Al", "Al", "Al", "Al", "Al", "Al", "Al", "N", "N", "N", "N", "N", "N", "N", "N", "Al", "Al", "Al", "Al", "Al", "Al", "Al", "Al", "N", "N", "N", "N", "N", "N", "N", "N", "Al", "Al", "Al", "Al", "Al", "Al", "Al", "Al", "N", "N", "N", "N", "N", "N", "N", "N", "Al", "Al", "Al", "Al", "Al", "Al", "Al", "Al", "N", "N", "N", "N", "N", "N", "N", "N", "Al", "Al", "Al", "Al", "Al", "Al", "Al", "Al", "N", "N", "N", "N", "N", "N", "N", "N", "Al", "Al", "Al", "Al", "Al", "Al", "Al", "Al", "N", "N", "N", "N", "N", "N", "N", "N", "Al", "Al", "Al", "Al", "Al", "Al", "Al", "Al", "N", "N", "N", "N", "N", "N", "N", "N", "Al", "Al", "Al", "Al", "Al", "Al", "Al", "Al", "N", "N", "N", "N", "N", "N", "N", "N", "Al", "Al", "Al", "Al", "Al", "Al", "Al", "Al", "C", "C", "C", "C", "C", "C", "W", "W", "W", "W", "W", "W", "C", "C", "C", "C", "C", "C", "W", "W", "W", "W", "W", "W", "C", "C", "C", "C", "C", "C", "W", "W", "W", "W", "W", "W", "C", "C", "C", "C", "C", "C", "W", "W", "W", "W", "W", "W", "C", "C", "C", "C", "C", "C", "W", "W", "W", "W", "W", "W"], "cartesian_positions_angstrom": [[-1.47, 2.311, -14.542], [-8.982, 5.447, -14.528], [-3.288, 4.561, -14.499], [-7.165, 3.206, -14.489], [-5.354, 0.96, -14.406], [-5.109, 6.793, -14.395], [-1.091, 4.495, -14.158], [-2.914, 6.738, -14.137], [-7.05, -0.444, -14.127], [-4.977, 3.142, -14.118], [-3.164, 0.904, -14.118], [-6.803, 5.374, -14.114], [-3.656, 2.35, -12.656], [-1.609, 5.948, -12.656], [-1.863, 0.124, -12.649], [-5.492, 4.566, -12.631], [-7.572, 0.998, -12.621], [-5.783, -1.264, -12.602], [-1.493, 2.355, -12.302], [-3.268, 4.559, -12.298], [-9.044, 5.437, -12.28], [-7.224, 3.142, -12.248], [-5.165, 6.736, -12.143], [-5.389, 0.951, -12.122], [-3.137, 5.275, -10.335], [-3.176, -0.128, -10.296], [-1.556, 2.627, -10.278], [-9.292, 5.38, -10.266], [-7.737, 2.769, -10.26], [-4.729, 2.598, -10.217], [-6.166, 0.132, -10.223], [-6.151, 5.506, -10.198], [-3.119, 7.122, -9.736], [-3.161, 1.711, -9.724], [-1.522, 4.476, -9.723], [-7.699, -0.858, -9.709], [-4.718, 4.43, -9.671], [-7.696, 4.564, -9.655], [-4.709, -0.855, -9.533], [-6.25, 1.843, -9.527], [-3.1, 7.155, -7.836], [-1.544, 4.483, -7.831], [-3.099, 1.765, -7.816], [-7.749, -0.889, -7.814], [-4.656, 4.462, -7.777], [-7.756, 4.498, -7.774], [-4.674, -0.878, -7.679], [-6.24, 1.807, -7.678], [-1.554, 2.683, -7.211], [-0.004, 0.005, -7.199], [-3.104, 5.367, -7.197], [-4.645, 2.676, -7.165], [-3.088, -0.008, -7.166], [-6.2, 5.378, -7.154], [-7.789, 2.71, -7.147], [-6.229, 0.008, -7.119], [-6.222, -0.002, -5.245], [-7.779, 2.697, -5.265], [-3.093, -0.002, -5.276], [-4.649, 2.684, -5.273], [-6.209, 5.372, -5.266], [-0.006, 0.003, -5.297], [-1.554, 2.691, -5.305], [-3.103, 5.378, -5.297], [-7.774, -0.898, -4.675], [-1.558, 4.48, -4.677], [-4.656, -0.898, -4.678], [-6.215, 1.798, -4.676], [-7.77, 4.489, -4.675], [-3.101, 7.168, -4.678], [-3.1, 1.791, -4.677], [-4.654, 4.479, -4.678], [-7.765, -0.897, -2.781], [-1.553, 4.483, -2.781], [-4.659, -0.897, -2.781], [-6.212, 1.793, -2.781], [-7.765, 4.483, -2.781], [-3.106, 7.173, -2.781], [-3.106, 1.793, -2.781], [-4.659, 4.483, -2.781], [-6.212, 0.0, -2.193], [-7.765, 2.69, -2.193], [-3.106, 0.0, -2.193], [-4.659, 2.69, -2.193], [-6.212, 5.38, -2.193], [0.0, 0.0, -2.193], [-1.553, 2.69, -2.193], [-3.106, 5.38, -2.193], [-6.212, 0.0, -0.294], [-7.765, 2.69, -0.294], [-3.106, 0.0, -0.294], [-4.659, 2.69, -0.294], [-6.212, 5.38, -0.294], [0.0, 0.0, -0.294], [-1.553, 2.69, -0.294], [-3.106, 5.38, -0.294], [-7.765, -0.897, 0.294], [-1.553, 4.483, 0.294], [-4.659, -0.897, 0.294], [-6.212, 1.793, 0.294], [-7.765, 4.483, 0.294], [-3.106, 7.173, 0.294], [-3.106, 1.793, 0.294], [-4.659, 4.483, 0.294], [-7.765, -0.897, 2.193], [-1.553, 4.483, 2.193], [-4.659, -0.897, 2.193], [-6.212, 1.793, 2.193], [-7.765, 4.483, 2.193], [-3.106, 7.173, 2.193], [-3.106, 1.793, 2.193], [-4.659, 4.483, 2.193], [-6.212, 0.0, 2.781], [-7.765, 2.69, 2.781], [-3.106, 0.0, 2.781], [-4.659, 2.69, 2.781], [-6.212, 5.38, 2.781], [0.0, 0.0, 2.781], [-1.553, 2.69, 2.781], [-3.106, 5.38, 2.781], [-6.224, 0.001, 4.694], [-7.768, 2.693, 4.692], [-3.103, -0.004, 4.688], [-4.666, 2.684, 4.689], [-6.225, 5.379, 4.691], [0.006, 0.005, 4.69], [-1.538, 2.69, 4.691], [-3.093, 5.379, 4.688], [-7.764, -0.906, 5.295], [-1.542, 4.478, 5.28], [-4.669, -0.891, 5.246], [-6.228, 1.791, 5.266], [-7.778, 4.477, 5.28], [-3.091, 7.176, 5.259], [-3.094, 1.799, 5.239], [-4.657, 4.49, 5.229], [-4.658, 4.5, 7.116], [-3.089, 1.811, 7.129], [-4.674, -0.883, 7.153], [-3.08, 7.183, 7.167], [-6.237, 1.79, 7.197], [-1.533, 4.475, 7.212], [-7.783, 4.466, 7.221], [-7.759, -0.92, 7.251], [-4.651, 2.705, 7.644], [-3.096, 0.016, 7.664], [-6.21, 5.384, 7.676], [-3.107, 5.386, 7.711], [-6.21, 0.001, 7.764], [-1.557, 2.681, 7.792], [-7.769, 2.688, 7.815], [-1.554, 8.048, 7.844], [-4.66, 2.72, 9.513], [-3.116, 0.036, 9.529], [-6.195, 5.399, 9.568], [-3.133, 5.406, 9.591], [-1.577, 2.686, 9.732], [-6.182, 0.017, 9.763], [-7.745, 2.7, 9.88], [-9.312, 5.344, 9.894], [-4.586, -0.898, 10.125], [-4.679, 4.476, 10.134], [-3.2, 1.784, 10.186], [-6.101, 1.844, 10.212], [-3.238, 7.162, 10.274], [-1.655, 4.51, 10.356], [-7.618, 4.572, 10.429], [-7.759, -0.84, 10.455], [-5.72, 3.945, 12.19], [-3.887, 1.72, 12.203], [-5.987, -1.933, 12.225], [-2.095, -0.554, 12.245], [-7.81, 0.3, 12.253], [-1.849, 5.242, 12.256], [-7.486, 2.489, 12.433], [-5.682, 0.22, 12.434], [-1.526, 7.441, 12.496], [-5.42, 6.054, 12.527], [-1.789, 1.591, 12.585], [-3.604, 3.825, 12.594], [-6.166, 1.704, 14.013], [-7.977, 3.948, 14.037], [-4.362, -0.539, 14.04], [-0.465, 0.8, 14.081], [-4.09, 5.288, 14.084], [-2.266, 3.043, 14.1], [-5.799, 3.87, 14.344], [-3.989, 1.624, 14.343], [-6.047, -1.946, 14.35], [-1.897, 5.229, 14.354], [-7.848, 0.303, 14.354], [-2.166, -0.612, 14.351], [-8.361, 1.751, 15.946], [-2.414, 6.676, 15.946], [-4.494, 3.076, 15.939], [-2.682, 0.841, 15.942], [-6.3, 5.323, 15.939], [-6.552, -0.495, 15.943], [-8.004, 3.912, 16.252], [-0.499, 0.773, 16.259], [-4.126, 5.254, 16.256], [-2.312, 3.013, 16.26], [-4.385, -0.572, 16.249], [-6.194, 1.67, 16.247], [-6.71, 3.11, 17.838], [-8.518, 5.353, 17.833], [-2.828, 4.458, 17.828], [-1.013, 2.218, 17.829], [-4.642, 6.697, 17.829], [-4.901, 0.87, 17.833], [-6.344, 5.283, 18.145], [-6.599, -0.54, 18.145], [-2.457, 6.633, 18.142], [-8.408, 1.704, 18.145], [-2.722, 0.805, 18.141], [-4.537, 3.044, 18.145], [-5.06, 4.477, 19.722], [-5.309, -1.346, 19.72], [-1.153, 5.836, 19.72], [-7.111, 0.905, 19.725], [-1.42, 0.006, 19.708], [-3.248, 2.242, 19.718], [-4.68, 6.663, 20.019], [-4.943, 0.838, 20.042], [-8.554, 5.316, 20.041], [-6.749, 3.075, 20.061], [-1.052, 2.182, 20.022], [-2.866, 4.423, 20.017]]}, "structure_relaxed_in_r2scan": {"lattice_angstrom": [[-1.553, 8.069, 0.0], [-7.765, -2.69, 0.0], [-1.992, 3.554, 36.034]], "species": ["C", "C", "C", "C", "C", "C", "W", "W", "W", "W", "W", "W", "C", "C", "C", "C", "C", "C", "W", "W", "W", "W", "W", "W", "N", "N", "N", "N", "N", "N", "N", "N", "Al", "Al", "Al", "Al", "Al", "Al", "Al", "Al", "N", "N", "N", "N", "N", "N", "N", "N", "Al", "Al", "Al", "Al", "Al", "Al", "Al", "Al", "N", "N", "N", "N", "N", "N", "N", "N", "Al", "Al", "Al", "Al", "Al", "Al", "Al", "Al", "N", "N", "N", "N", "N", "N", "N", "N", "Al", "Al", "Al", "Al", "Al", "Al", "Al", "Al", "N", "N", "N", "N", "N", "N", "N", "N", "Al", "Al", "Al", "Al", "Al", "Al", "Al", "Al", "N", "N", "N", "N", "N", "N", "N", "N", "Al", "Al", "Al", "Al", "Al", "Al", "Al", "Al", "N", "N", "N", "N", "N", "N", "N", "N", "Al", "Al", "Al", "Al", "Al", "Al", "Al", "Al", "N", "N", "N", "N", "N", "N", "N", "N", "Al", "Al", "Al", "Al", "Al", "Al", "Al", "Al", "N", "N", "N", "N", "N", "N", "N", "N", "Al", "Al", "Al", "Al", "Al", "Al", "Al", "Al", "C", "C", "C", "C", "C", "C", "W", "W", "W", "W", "W", "W", "C", "C", "C", "C", "C", "C", "W", "W", "W", "W", "W", "W", "C", "C", "C", "C", "C", "C", "W", "W", "W", "W", "W", "W", "C", "C", "C", "C", "C", "C", "W", "W", "W", "W", "W", "W", "C", "C", "C", "C", "C", "C", "W", "W", "W", "W", "W", "W"], "cartesian_positions_angstrom": [[-1.408, 2.265, -14.456], [-8.918, 5.415, -14.45], [-3.229, 4.514, -14.439], [-7.098, 3.173, -14.436], [-5.288, 0.925, -14.373], [-5.032, 6.753, -14.369], [-1.024, 4.462, -14.149], [-2.849, 6.71, -14.124], [-6.979, -0.474, -14.097], [-4.914, 3.093, -14.109], [-3.098, 0.861, -14.099], [-6.716, 5.339, -14.098], [-3.603, 2.294, -12.635], [-1.529, 5.907, -12.668], [-1.792, 0.069, -12.618], [-5.418, 4.52, -12.612], [-7.506, 0.975, -12.618], [-5.681, -1.287, -12.619], [-1.485, 2.344, -12.285], [-3.224, 4.46, -12.315], [-8.962, 5.334, -12.272], [-7.202, 3.115, -12.232], [-5.096, 6.704, -12.164], [-5.341, 0.861, -12.142], [-3.164, 5.309, -10.37], [-3.19, -0.096, -10.276], [-1.527, 2.628, -10.235], [-9.278, 5.397, -10.245], [-7.716, 2.76, -10.21], [-4.723, 2.62, -10.166], [-6.152, 0.112, -10.209], [-6.17, 5.485, -10.152], [-3.119, 7.152, -9.756], [-3.15, 1.729, -9.724], [-1.519, 4.489, -9.75], [-7.683, -0.858, -9.676], [-4.723, 4.436, -9.68], [-7.698, 4.549, -9.639], [-4.703, -0.868, -9.534], [-6.236, 1.829, -9.526], [-3.102, 7.161, -7.83], [-1.554, 4.488, -7.826], [-3.098, 1.77, -7.792], [-7.744, -0.891, -7.778], [-4.65, 4.47, -7.761], [-7.76, 4.495, -7.743], [-4.67, -0.88, -7.666], [-6.236, 1.797, -7.664], [-1.554, 2.69, -7.215], [-0.006, 0.002, -7.192], [-3.103, 5.374, -7.201], [-4.644, 2.68, -7.173], [-3.087, -0.004, -7.169], [-6.198, 5.376, -7.158], [-7.79, 2.704, -7.154], [-6.223, 0.005, -7.11], [-6.218, -0.002, -5.231], [-7.78, 2.696, -5.26], [-3.092, -0.002, -5.268], [-4.649, 2.686, -5.268], [-6.206, 5.372, -5.259], [-0.006, 0.003, -5.284], [-1.554, 2.694, -5.298], [-3.102, 5.38, -5.29], [-7.774, -0.897, -4.679], [-1.558, 4.481, -4.682], [-4.653, -0.899, -4.681], [-6.214, 1.8, -4.682], [-7.768, 4.489, -4.681], [-3.1, 7.168, -4.681], [-3.099, 1.792, -4.684], [-4.652, 4.479, -4.683], [-7.765, -0.897, -2.781], [-1.553, 4.483, -2.781], [-4.659, -0.897, -2.781], [-6.212, 1.793, -2.781], [-7.765, 4.483, -2.781], [-3.106, 7.173, -2.781], [-3.106, 1.793, -2.781], [-4.659, 4.483, -2.781], [-6.212, 0.0, -2.193], [-7.765, 2.69, -2.193], [-3.106, 0.0, -2.193], [-4.659, 2.69, -2.193], [-6.212, 5.38, -2.193], [0.0, 0.0, -2.193], [-1.553, 2.69, -2.193], [-3.106, 5.38, -2.193], [-6.212, 0.0, -0.294], [-7.765, 2.69, -0.294], [-3.106, 0.0, -0.294], [-4.659, 2.69, -0.294], [-6.212, 5.38, -0.294], [0.0, 0.0, -0.294], [-1.553, 2.69, -0.294], [-3.106, 5.38, -0.294], [-7.765, -0.897, 0.294], [-1.553, 4.483, 0.294], [-4.659, -0.897, 0.294], [-6.212, 1.793, 0.294], [-7.765, 4.483, 0.294], [-3.106, 7.173, 0.294], [-3.106, 1.793, 0.294], [-4.659, 4.483, 0.294], [-7.765, -0.897, 2.193], [-1.553, 4.483, 2.193], [-4.659, -0.897, 2.193], [-6.212, 1.793, 2.193], [-7.765, 4.483, 2.193], [-3.106, 7.173, 2.193], [-3.106, 1.793, 2.193], [-4.659, 4.483, 2.193], [-6.212, 0.0, 2.781], [-7.765, 2.69, 2.781], [-3.106, 0.0, 2.781], [-4.659, 2.69, 2.781], [-6.212, 5.38, 2.781], [0.0, 0.0, 2.781], [-1.553, 2.69, 2.781], [-3.106, 5.38, 2.781], [-6.225, -0.002, 4.683], [-7.772, 2.693, 4.684], [-3.101, -0.004, 4.68], [-4.666, 2.684, 4.68], [-6.225, 5.376, 4.68], [0.005, 0.006, 4.682], [-1.539, 2.693, 4.681], [-3.094, 5.378, 4.681], [-7.769, -0.905, 5.306], [-1.544, 4.477, 5.296], [-4.669, -0.893, 5.25], [-6.23, 1.789, 5.268], [-7.78, 4.477, 5.29], [-3.088, 7.174, 5.269], [-3.092, 1.8, 5.245], [-4.658, 4.491, 5.239], [-4.662, 4.499, 7.119], [-3.087, 1.811, 7.124], [-4.673, -0.886, 7.138], [-3.078, 7.178, 7.163], [-6.238, 1.787, 7.171], [-1.539, 4.471, 7.216], [-7.782, 4.469, 7.207], [-7.768, -0.916, 7.237], [-4.658, 2.695, 7.652], [-3.095, 0.013, 7.672], [-6.217, 5.386, 7.7], [-3.11, 5.384, 7.738], [-6.214, -0.0, 7.775], [-1.56, 2.678, 7.833], [-7.766, 2.688, 7.84], [-1.55, 8.053, 7.875], [-4.667, 2.711, 9.5], [-3.106, 0.039, 9.514], [-6.206, 5.405, 9.579], [-3.152, 5.399, 9.617], [-1.593, 2.688, 9.775], [-6.186, 0.008, 9.706], [-7.751, 2.696, 9.803], [-9.315, 5.369, 9.846], [-4.586, -0.877, 10.141], [-4.71, 4.453, 10.118], [-3.226, 1.768, 10.205], [-6.114, 1.832, 10.231], [-3.228, 7.18, 10.297], [-1.63, 4.538, 10.364], [-7.634, 4.559, 10.452], [-7.724, -0.835, 10.471], [-5.62, 3.987, 12.171], [-3.795, 1.759, 12.193], [-5.938, -1.912, 12.259], [-2.032, -0.539, 12.248], [-7.76, 0.299, 12.275], [-1.812, 5.241, 12.268], [-7.448, 2.481, 12.465], [-5.643, 0.216, 12.476], [-1.491, 7.424, 12.546], [-5.384, 6.069, 12.557], [-1.728, 1.58, 12.611], [-3.541, 3.848, 12.616], [-6.145, 1.694, 14.034], [-7.949, 3.92, 14.058], [-4.345, -0.546, 14.066], [-0.445, 0.78, 14.11], [-4.077, 5.27, 14.111], [-2.258, 3.018, 14.123], [-5.774, 3.859, 14.36], [-3.962, 1.623, 14.358], [-6.024, -1.968, 14.369], [-1.872, 5.218, 14.373], [-7.823, 0.284, 14.371], [-2.147, -0.616, 14.369], [-8.345, 1.731, 15.962], [-2.396, 6.661, 15.964], [-4.476, 3.068, 15.957], [-2.663, 0.833, 15.961], [-6.276, 5.303, 15.959], [-6.534, -0.513, 15.963], [-7.995, 3.884, 16.268], [-0.49, 0.747, 16.276], [-4.113, 5.235, 16.27], [-2.301, 2.993, 16.275], [-4.375, -0.592, 16.263], [-6.185, 1.646, 16.261], [-6.702, 3.086, 17.847], [-8.512, 5.327, 17.846], [-2.82, 4.435, 17.842], [-1.008, 2.192, 17.842], [-4.634, 6.674, 17.84], [-4.893, 0.846, 17.842], [-6.339, 5.258, 18.15], [-6.594, -0.565, 18.15], [-2.454, 6.605, 18.149], [-8.404, 1.677, 18.153], [-2.718, 0.778, 18.147], [-4.529, 3.019, 18.148], [-5.049, 4.456, 19.729], [-5.304, -1.369, 19.727], [-1.159, 5.808, 19.735], [-7.114, 0.878, 19.734], [-1.419, -0.023, 19.719], [-3.235, 2.217, 19.724], [-4.682, 6.627, 20.015], [-4.943, 0.805, 20.032], [-8.557, 5.284, 20.031], [-6.752, 3.045, 20.047], [-1.053, 2.152, 20.018], [-2.865, 4.393, 20.018]]}}, {"contact_face": "(10-11)", "contact_strains_percent": [0.2, -3.0], "area_angstrom2": 75.2, "formula": "C49Al81N81W49", "electron_barrier_eV": 2.65, "hole_barrier_eV": 2.95, "interface_energy_J_per_m2": 3.69, "rough_electron_barrier_at_the_opposite_face_eV": 2.5, "k_mesh": [4, 4, 1], "largest_force_eV_per_angstrom": 0.121, "relaxation_settled": true, "thickest_mixed_layer_angstrom": 0.0, "contact_atoms": 98, "contact_atoms_over_3.6_angstrom_from_the_semiconductors": 70, "structure_from_the_learned_potential": {"lattice_angstrom": [[-1.553, 8.069, 0.0], [-9.318, 0.0, 0.0], [4.179, -2.184, 36.251]], "species": ["C", "C", "C", "C", "C", "C", "C", "W", "W", "W", "W", "W", "W", "W", "C", "C", "C", "C", "C", "C", "C", "W", "W", "W", "W", "W", "W", "W", "N", "N", "N", "N", "N", "N", "N", "N", "N", "Al", "Al", "Al", "Al", "Al", "Al", "Al", "Al", "Al", "N", "N", "N", "N", "N", "N", "N", "N", "N", "Al", "Al", "Al", "Al", "Al", "Al", "Al", "Al", "Al", "N", "N", "N", "N", "N", "N", "N", "N", "N", "Al", "Al", "Al", "Al", "Al", "Al", "Al", "Al", "Al", "N", "N", "N", "N", "N", "N", "N", "N", "N", "Al", "Al", "Al", "Al", "Al", "Al", "Al", "Al", "Al", "N", "N", "N", "N", "N", "N", "N", "N", "N", "Al", "Al", "Al", "Al", "Al", "Al", "Al", "Al", "Al", "N", "N", "N", "N", "N", "N", "N", "N", "N", "Al", "Al", "Al", "Al", "Al", "Al", "Al", "Al", "Al", "N", "N", "N", "N", "N", "N", "N", "N", "N", "Al", "Al", "Al", "Al", "Al", "Al", "Al", "Al", "Al", "N", "N", "N", "N", "N", "N", "N", "N", "N", "Al", "Al", "Al", "Al", "Al", "Al", "Al", "Al", "Al", "N", "N", "N", "N", "N", "N", "N", "N", "N", "Al", "Al", "Al", "Al", "Al", "Al", "Al", "Al", "Al", "C", "C", "C", "C", "C", "C", "C", "W", "W", "W", "W", "W", "W", "W", "C", "C", "C", "C", "C", "C", "C", "W", "W", "W", "W", "W", "W", "W", "C", "C", "C", "C", "C", "C", "C", "W", "W", "W", "W", "W", "W", "W", "C", "C", "C", "C", "C", "C", "C", "W", "W", "W", "W", "W", "W", "W", "C", "C", "C", "C", "C", "C", "C", "W", "W", "W", "W", "W", "W", "W"], "cartesian_positions_angstrom": [[-10.682, 7.925, -14.593], [-1.584, 2.157, -14.589], [-8.905, 5.618, -14.577], [-3.366, 4.468, -14.542], [-7.13, 3.307, -14.531], [-5.359, 0.998, -14.468], [-5.148, 6.768, -14.464], [-1.235, 4.301, -14.217], [-8.776, 1.986, -14.202], [-3.018, 6.611, -14.192], [-3.231, 0.837, -14.168], [-8.558, 7.744, -14.167], [-5.005, 3.136, -14.161], [-6.789, 5.434, -14.154], [-1.729, 5.794, -12.703], [-3.705, 2.291, -12.682], [-1.955, 0.004, -12.68], [-9.272, 3.468, -12.685], [-5.496, 4.578, -12.658], [-7.509, 1.129, -12.645], [-7.302, 6.886, -12.624], [-1.591, 2.204, -12.311], [-10.724, 7.938, -12.3], [-3.341, 4.483, -12.289], [-8.968, 5.583, -12.282], [-7.18, 3.234, -12.241], [-5.173, 6.728, -12.154], [-5.378, 0.982, -12.128], [-3.14, 5.238, -10.327], [-1.565, 2.592, -10.299], [-4.734, 7.936, -10.287], [-10.86, 8.032, -10.278], [-9.286, 5.416, -10.278], [-7.729, 2.801, -10.258], [-4.727, 2.614, -10.233], [-6.163, 0.151, -10.216], [-6.16, 5.505, -10.206], [-3.136, 7.091, -9.731], [-3.173, 1.702, -9.713], [-1.53, 4.436, -9.719], [-9.268, 1.801, -9.71], [-9.247, 7.234, -9.695], [-4.726, 4.433, -9.656], [-7.705, 4.583, -9.642], [-6.268, 7.216, -9.536], [-6.249, 1.862, -9.531], [-3.102, 7.145, -7.835], [-1.54, 4.47, -7.835], [-9.303, 1.795, -7.824], [-3.103, 1.763, -7.811], [-9.303, 7.186, -7.806], [-4.66, 4.463, -7.768], [-7.76, 4.505, -7.766], [-6.23, 7.19, -7.681], [-6.238, 1.814, -7.68], [-1.555, 8.065, -7.208], [-1.554, 2.675, -7.207], [-3.1, 5.36, -7.194], [-9.322, 5.392, -7.186], [-4.643, 8.056, -7.165], [-4.646, 2.678, -7.157], [-6.202, 5.381, -7.145], [-7.786, 2.715, -7.141], [-6.228, 0.015, -7.118], [-7.775, 8.069, -5.245], [-7.78, 2.698, -5.262], [-9.325, 5.384, -5.292], [-4.645, 8.066, -5.276], [-4.648, 2.684, -5.269], [-6.208, 5.373, -5.261], [-0.004, 0.0, -5.305], [-1.553, 2.688, -5.305], [-3.099, 5.376, -5.296], [-9.327, 7.173, -4.672], [-9.324, 1.791, -4.678], [-1.552, 4.478, -4.683], [-6.209, 7.172, -4.675], [-6.215, 1.8, -4.673], [-7.77, 4.49, -4.671], [-3.1, 7.167, -4.679], [-3.099, 1.789, -4.675], [-4.653, 4.479, -4.675], [-9.318, 7.173, -2.781], [-9.318, 1.793, -2.781], [-1.553, 4.483, -2.781], [-6.212, 7.173, -2.781], [-6.212, 1.793, -2.781], [-7.765, 4.483, -2.781], [-3.106, 7.173, -2.781], [-3.106, 1.793, -2.781], [-4.659, 4.483, -2.781], [-7.765, 8.069, -2.193], [-7.765, 2.69, -2.193], [-9.318, 5.38, -2.193], [-4.659, 8.069, -2.193], [-4.659, 2.69, -2.193], [-6.212, 5.38, -2.193], [0.0, 0.0, -2.193], [-1.553, 2.69, -2.193], [-3.106, 5.38, -2.193], [-7.765, 8.069, -0.294], [-7.765, 2.69, -0.294], [-9.318, 5.38, -0.294], [-4.659, 8.069, -0.294], [-4.659, 2.69, -0.294], [-6.212, 5.38, -0.294], [0.0, 0.0, -0.294], [-1.553, 2.69, -0.294], [-3.106, 5.38, -0.294], [-9.318, 7.173, 0.294], [-9.318, 1.793, 0.294], [-1.553, 4.483, 0.294], [-6.212, 7.173, 0.294], [-6.212, 1.793, 0.294], [-7.765, 4.483, 0.294], [-3.106, 7.173, 0.294], [-3.106, 1.793, 0.294], [-4.659, 4.483, 0.294], [-9.318, 7.173, 2.193], [-9.318, 1.793, 2.193], [-1.553, 4.483, 2.193], [-6.212, 7.173, 2.193], [-6.212, 1.793, 2.193], [-7.765, 4.483, 2.193], [-3.106, 7.173, 2.193], [-3.106, 1.793, 2.193], [-4.659, 4.483, 2.193], [-7.765, 8.069, 2.781], [-7.765, 2.69, 2.781], [-9.318, 5.38, 2.781], [-4.659, 8.069, 2.781], [-4.659, 2.69, 2.781], [-6.212, 5.38, 2.781], [0.0, 0.0, 2.781], [-1.553, 2.69, 2.781], [-3.106, 5.38, 2.781], [-7.762, 8.065, 4.681], [-7.774, 2.684, 4.684], [-9.332, 5.378, 4.689], [-4.646, 8.072, 4.697], [-4.642, 2.691, 4.691], [-6.2, 5.378, 4.683], [-0.015, -0.0, 4.695], [-1.561, 2.691, 4.698], [-3.104, 5.384, 4.698], [-9.328, 7.178, 5.24], [-9.334, 1.791, 5.262], [-1.568, 4.477, 5.279], [-6.198, 7.176, 5.25], [-6.202, 1.798, 5.23], [-7.764, 4.489, 5.224], [-3.11, 7.164, 5.298], [-3.1, 1.786, 5.294], [-4.646, 4.483, 5.275], [-7.765, 4.498, 7.11], [-6.201, 1.809, 7.117], [-9.332, 7.184, 7.144], [-6.193, 7.186, 7.15], [-9.34, 1.79, 7.19], [-4.638, 4.486, 7.198], [-1.572, 4.467, 7.22], [-3.094, 1.779, 7.244], [-3.106, 7.151, 7.258], [-7.757, 2.705, 7.641], [-6.206, 0.016, 7.656], [-9.313, 5.384, 7.667], [-6.215, 5.391, 7.694], [-1.548, 8.069, 7.752], [-4.668, 2.689, 7.756], [-1.554, 2.686, 7.808], [-4.666, 8.05, 7.827], [-3.106, 5.359, 7.846], [-7.765, 2.72, 9.517], [-6.231, 0.036, 9.529], [-9.296, 5.397, 9.561], [-6.25, 5.41, 9.574], [-4.703, 2.702, 9.667], [-9.277, 0.017, 9.731], [-4.678, 8.044, 9.805], [-1.522, 2.698, 9.855], [-3.089, 5.345, 9.895], [-9.248, 7.165, 10.135], [-7.779, 4.479, 10.134], [-6.292, 1.791, 10.171], [-9.205, 1.83, 10.201], [-6.34, 7.168, 10.239], [-4.787, 4.495, 10.309], [-1.404, 4.553, 10.386], [-3.172, 1.829, 10.383], [-3.048, 7.224, 10.455], [-8.819, 3.92, 12.193], [-7.021, 1.623, 12.206], [-1.286, 6.185, 12.222], [-6.813, 7.368, 12.246], [-1.516, 0.407, 12.258], [-3.302, 2.713, 12.267], [-5.072, 5.035, 12.269], [-1.205, 2.549, 12.446], [-8.743, 0.232, 12.458], [-2.985, 4.867, 12.497], [-8.519, 6.002, 12.537], [-4.752, 7.161, 12.58], [-6.744, 3.699, 12.601], [-4.972, 1.388, 12.62], [-9.225, 1.73, 14.046], [-1.682, 4.038, 14.059], [-9.008, 7.491, 14.072], [-3.455, 6.334, 14.102], [-7.226, 5.178, 14.116], [-3.666, 0.562, 14.134], [-5.441, 2.865, 14.138], [-8.881, 3.854, 14.386], [-1.331, 6.166, 14.386], [-1.539, 0.407, 14.396], [-7.106, 1.544, 14.396], [-3.312, 2.709, 14.405], [-6.877, 7.307, 14.413], [-5.094, 5.005, 14.414], [-5.823, 0.709, 15.999], [-7.6, 3.014, 15.991], [-9.372, 5.323, 15.989], [-2.039, 1.871, 16.001], [-1.822, 7.632, 15.994], [-3.815, 4.173, 16.008], [-5.595, 6.475, 16.009], [-5.473, 2.842, 16.327], [-7.252, 5.147, 16.32], [-9.027, 7.453, 16.311], [-1.701, 3.997, 16.317], [-9.246, 1.69, 16.311], [-3.474, 6.302, 16.325], [-3.695, 0.538, 16.329], [-4.193, 2.005, 17.91], [-5.972, 4.31, 17.903], [-7.751, 6.613, 17.899], [-9.746, 3.155, 17.907], [-7.973, 0.848, 17.898], [-2.199, 5.46, 17.915], [-3.971, 7.767, 17.914], [-3.847, 4.137, 18.234], [-5.623, 6.442, 18.229], [-5.848, 0.678, 18.222], [-9.402, 5.287, 18.227], [-7.626, 2.983, 18.223], [-1.855, 7.592, 18.231], [-2.073, 1.83, 18.234], [-2.569, 3.296, 19.827], [-4.34, 5.603, 19.82], [-6.119, 7.907, 19.805], [-8.134, 4.445, 19.809], [-6.35, 2.142, 19.798], [-9.908, 6.744, 19.817], [-0.803, 0.984, 19.82], [-2.228, 5.425, 20.164], [-3.998, 7.732, 20.15], [-4.219, 1.972, 20.13], [-7.776, 6.582, 20.116], [-5.998, 4.28, 20.119], [-7.998, 0.814, 20.124], [-9.774, 3.121, 20.148]]}, "structure_relaxed_in_r2scan": {"lattice_angstrom": [[-1.553, 8.069, 0.0], [-9.318, 0.0, 0.0], [4.142, -2.192, 36.247]], "species": ["C", "C", "C", "C", "C", "C", "C", "W", "W", "W", "W", "W", "W", "W", "C", "C", "C", "C", "C", "C", "C", "W", "W", "W", "W", "W", "W", "W", "N", "N", "N", "N", "N", "N", "N", "N", "N", "Al", "Al", "Al", "Al", "Al", "Al", "Al", "Al", "Al", "N", "N", "N", "N", "N", "N", "N", "N", "N", "Al", "Al", "Al", "Al", "Al", "Al", "Al", "Al", "Al", "N", "N", "N", "N", "N", "N", "N", "N", "N", "Al", "Al", "Al", "Al", "Al", "Al", "Al", "Al", "Al", "N", "N", "N", "N", "N", "N", "N", "N", "N", "Al", "Al", "Al", "Al", "Al", "Al", "Al", "Al", "Al", "N", "N", "N", "N", "N", "N", "N", "N", "N", "Al", "Al", "Al", "Al", "Al", "Al", "Al", "Al", "Al", "N", "N", "N", "N", "N", "N", "N", "N", "N", "Al", "Al", "Al", "Al", "Al", "Al", "Al", "Al", "Al", "N", "N", "N", "N", "N", "N", "N", "N", "N", "Al", "Al", "Al", "Al", "Al", "Al", "Al", "Al", "Al", "N", "N", "N", "N", "N", "N", "N", "N", "N", "Al", "Al", "Al", "Al", "Al", "Al", "Al", "Al", "Al", "N", "N", "N", "N", "N", "N", "N", "N", "N", "Al", "Al", "Al", "Al", "Al", "Al", "Al", "Al", "Al", "C", "C", "C", "C", "C", "C", "C", "W", "W", "W", "W", "W", "W", "W", "C", "C", "C", "C", "C", "C", "C", "W", "W", "W", "W", "W", "W", "W", "C", "C", "C", "C", "C", "C", "C", "W", "W", "W", "W", "W", "W", "W", "C", "C", "C", "C", "C", "C", "C", "W", "W", "W", "W", "W", "W", "W", "C", "C", "C", "C", "C", "C", "C", "W", "W", "W", "W", "W", "W", "W"], "cartesian_positions_angstrom": [[-10.616, 7.89, -14.521], [-1.52, 2.121, -14.524], [-8.83, 5.586, -14.515], [-3.303, 4.434, -14.49], [-7.064, 3.275, -14.47], [-5.285, 0.966, -14.439], [-5.068, 6.734, -14.429], [-1.165, 4.271, -14.212], [-8.713, 1.962, -14.167], [-2.947, 6.583, -14.167], [-3.156, 0.801, -14.142], [-8.481, 7.716, -14.152], [-4.937, 3.096, -14.143], [-6.706, 5.402, -14.134], [-1.646, 5.737, -12.693], [-3.653, 2.247, -12.686], [-1.87, -0.028, -12.654], [-9.215, 3.45, -12.675], [-5.428, 4.534, -12.644], [-7.44, 1.106, -12.658], [-7.211, 6.863, -12.651], [-1.577, 2.24, -12.293], [-10.657, 7.866, -12.289], [-3.266, 4.388, -12.312], [-8.92, 5.533, -12.284], [-7.13, 3.208, -12.216], [-5.106, 6.693, -12.176], [-5.334, 0.899, -12.173], [-3.172, 5.283, -10.361], [-1.536, 2.578, -10.23], [-4.736, 7.96, -10.264], [-10.83, 8.049, -10.273], [-9.268, 5.415, -10.22], [-7.707, 2.782, -10.225], [-4.708, 2.638, -10.182], [-6.147, 0.127, -10.209], [-6.184, 5.476, -10.167], [-3.13, 7.122, -9.745], [-3.156, 1.712, -9.705], [-1.528, 4.449, -9.76], [-9.246, 1.805, -9.676], [-9.227, 7.219, -9.68], [-4.728, 4.441, -9.666], [-7.714, 4.561, -9.619], [-6.262, 7.201, -9.545], [-6.224, 1.843, -9.537], [-3.096, 7.152, -7.824], [-1.548, 4.477, -7.831], [-9.295, 1.791, -7.782], [-3.101, 1.763, -7.781], [-9.297, 7.184, -7.776], [-4.653, 4.47, -7.753], [-7.755, 4.493, -7.728], [-6.223, 7.184, -7.671], [-6.226, 1.805, -7.669], [-1.548, 8.062, -7.201], [-1.552, 2.682, -7.216], [-3.096, 5.365, -7.199], [-9.323, 5.384, -7.193], [-4.64, 8.057, -7.169], [-4.639, 2.681, -7.163], [-6.197, 5.377, -7.147], [-7.774, 2.705, -7.133], [-6.219, 0.01, -7.118], [-7.77, 8.068, -5.236], [-7.773, 2.694, -5.248], [-9.323, 5.382, -5.284], [-4.642, 8.064, -5.269], [-4.647, 2.685, -5.262], [-6.205, 5.374, -5.252], [-0.001, -0.002, -5.293], [-1.549, 2.69, -5.298], [-3.097, 5.378, -5.289], [-9.324, 7.171, -4.678], [-9.323, 1.79, -4.684], [-1.55, 4.479, -4.688], [-6.205, 7.172, -4.68], [-6.21, 1.798, -4.676], [-7.768, 4.488, -4.678], [-3.098, 7.167, -4.682], [-3.096, 1.79, -4.684], [-4.649, 4.479, -4.681], [-9.318, 7.173, -2.781], [-9.318, 1.793, -2.781], [-1.553, 4.483, -2.781], [-6.212, 7.173, -2.781], [-6.212, 1.793, -2.781], [-7.765, 4.483, -2.781], [-3.106, 7.173, -2.781], [-3.106, 1.793, -2.781], [-4.659, 4.483, -2.781], [-7.765, 8.069, -2.193], [-7.765, 2.69, -2.193], [-9.318, 5.38, -2.193], [-4.659, 8.069, -2.193], [-4.659, 2.69, -2.193], [-6.212, 5.38, -2.193], [0.0, 0.0, -2.193], [-1.553, 2.69, -2.193], [-3.106, 5.38, -2.193], [-7.765, 8.069, -0.294], [-7.765, 2.69, -0.294], [-9.318, 5.38, -0.294], [-4.659, 8.069, -0.294], [-4.659, 2.69, -0.294], [-6.212, 5.38, -0.294], [0.0, 0.0, -0.294], [-1.553, 2.69, -0.294], [-3.106, 5.38, -0.294], [-9.318, 7.173, 0.294], [-9.318, 1.793, 0.294], [-1.553, 4.483, 0.294], [-6.212, 7.173, 0.294], [-6.212, 1.793, 0.294], [-7.765, 4.483, 0.294], [-3.106, 7.173, 0.294], [-3.106, 1.793, 0.294], [-4.659, 4.483, 0.294], [-9.318, 7.173, 2.193], [-9.318, 1.793, 2.193], [-1.553, 4.483, 2.193], [-6.212, 7.173, 2.193], [-6.212, 1.793, 2.193], [-7.765, 4.483, 2.193], [-3.106, 7.173, 2.193], [-3.106, 1.793, 2.193], [-4.659, 4.483, 2.193], [-7.765, 8.069, 2.781], [-7.765, 2.69, 2.781], [-9.318, 5.38, 2.781], [-4.659, 8.069, 2.781], [-4.659, 2.69, 2.781], [-6.212, 5.38, 2.781], [0.0, 0.0, 2.781], [-1.553, 2.69, 2.781], [-3.106, 5.38, 2.781], [-7.76, 8.063, 4.673], [-7.769, 2.683, 4.673], [-9.328, 5.375, 4.678], [-4.646, 8.072, 4.685], [-4.644, 2.692, 4.68], [-6.2, 5.377, 4.676], [-0.011, -0.003, 4.682], [-1.56, 2.689, 4.686], [-3.104, 5.38, 4.686], [-9.325, 7.174, 5.249], [-9.331, 1.789, 5.267], [-1.565, 4.476, 5.286], [-6.195, 7.174, 5.262], [-6.2, 1.796, 5.242], [-7.762, 4.486, 5.239], [-3.11, 7.163, 5.302], [-3.102, 1.786, 5.303], [-4.646, 4.482, 5.288], [-7.762, 4.491, 7.118], [-6.197, 1.804, 7.118], [-9.325, 7.175, 7.136], [-6.187, 7.18, 7.15], [-9.336, 1.781, 7.167], [-4.64, 4.486, 7.195], [-1.568, 4.468, 7.199], [-3.099, 1.782, 7.225], [-3.111, 7.154, 7.224], [-7.759, 2.691, 7.664], [-6.201, 0.009, 7.679], [-9.316, 5.377, 7.7], [-6.212, 5.388, 7.727], [-1.551, 8.058, 7.765], [-4.667, 2.69, 7.788], [-1.549, 2.681, 7.821], [-4.658, 8.057, 7.848], [-3.1, 5.367, 7.864], [-7.766, 2.7, 9.518], [-6.219, 0.03, 9.53], [-9.304, 5.382, 9.579], [-6.258, 5.406, 9.6], [-4.713, 2.713, 9.689], [-9.289, -0.016, 9.677], [-4.677, 8.077, 9.787], [-1.526, 2.68, 9.768], [-3.092, 5.368, 9.826], [-9.251, 7.164, 10.154], [-7.794, 4.449, 10.142], [-6.3, 1.773, 10.203], [-9.217, 1.795, 10.223], [-6.321, 7.178, 10.272], [-4.761, 4.522, 10.33], [-1.434, 4.516, 10.383], [-3.149, 1.86, 10.379], [-3.046, 7.227, 10.469], [-8.693, 3.968, 12.22], [-6.88, 1.662, 12.219], [-1.204, 6.213, 12.305], [-6.7, 7.348, 12.275], [-1.43, 0.384, 12.321], [-3.221, 2.658, 12.315], [-4.991, 5.001, 12.308], [-1.126, 2.522, 12.526], [-8.663, 0.224, 12.552], [-2.912, 4.823, 12.589], [-8.446, 6.015, 12.619], [-4.674, 7.102, 12.669], [-6.66, 3.699, 12.68], [-4.885, 1.33, 12.698], [-9.165, 1.707, 14.119], [-1.623, 3.996, 14.129], [-8.947, 7.468, 14.156], [-3.389, 6.297, 14.185], [-7.169, 5.151, 14.193], [-3.608, 0.528, 14.218], [-5.387, 2.834, 14.216], [-8.825, 3.831, 14.457], [-1.27, 6.125, 14.456], [-1.481, 0.369, 14.457], [-7.047, 1.524, 14.466], [-3.256, 2.67, 14.471], [-6.818, 7.279, 14.486], [-5.036, 4.975, 14.487], [-5.77, 0.679, 16.07], [-7.546, 2.982, 16.057], [-9.314, 5.284, 16.057], [-1.989, 1.832, 16.062], [-1.769, 7.594, 16.058], [-3.763, 4.133, 16.07], [-5.543, 6.442, 16.075], [-5.424, 2.804, 16.389], [-7.203, 5.11, 16.384], [-8.98, 7.416, 16.375], [-1.653, 3.955, 16.379], [-9.199, 1.652, 16.371], [-3.424, 6.261, 16.389], [-3.645, 0.498, 16.392], [-4.148, 1.964, 17.969], [-5.926, 4.271, 17.963], [-7.704, 6.576, 17.959], [-9.7, 3.116, 17.963], [-7.928, 0.811, 17.958], [-2.153, 5.419, 17.97], [-3.926, 7.727, 17.973], [-3.804, 4.095, 18.288], [-5.581, 6.401, 18.283], [-5.806, 0.637, 18.277], [-9.357, 5.247, 18.28], [-7.583, 2.943, 18.276], [-1.812, 7.551, 18.284], [-2.03, 1.79, 18.287], [-2.531, 3.258, 19.878], [-4.305, 5.564, 19.871], [-6.079, 7.866, 19.862], [-8.086, 4.407, 19.86], [-6.306, 2.102, 19.848], [-9.862, 6.71, 19.867], [-0.763, 0.949, 19.869], [-2.192, 5.384, 20.198], [-3.965, 7.69, 20.187], [-4.182, 1.928, 20.174], [-7.738, 6.541, 20.164], [-5.961, 4.238, 20.164], [-7.964, 0.772, 20.164], [-9.736, 3.082, 20.185]]}}], "run_times": ["structure search with the learned potential PET-MAD, 8 runs (84 to 260 atoms): 606 to 1,286 s each on 16 vCPUs (AMD EPYC, Intel Xeon).", "r²SCAN relaxation in our DFT code, 2 runs (228 to 260 atoms): 290 to 428 s each on 16 vCPUs (AMD EPYC).", "r²SCAN single point in our DFT code (228 atoms): 969 s on 16 vCPUs (AMD EPYC).", "r²SCAN single point in our DFT code (260 atoms): 334 s on 16 vCPUs (AMD EPYC)."]}